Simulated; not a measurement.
{"formula": "LaNiZn3", "space_group": "Cmcm", "property": "optical response and colour of a metal", "method": {"name": "r²SCAN", "program": "dft", "known_error": "In our tests on 21 metals, its reflectance near 633 nm missed the measured one by 4 percentage points in the median, but by 19 to 28 in copper, TiN and AuAl₂, and in an earlier test by 38 in VN."}, "notes": ["The spectrum is that of independent particles, without local fields or spin–orbit coupling. The free electrons' damping isn't calculated, but taken as 0.1 eV. The transitions between bands are smeared by 0.1 eV, and their lifetimes, which would smooth peaks and dips, are left out.", "A reflectance is a flat surface's at normal incidence, and the colour is that of its mirror reflection in daylight. They and ε are means over polarisations. The film is free-standing and has that mean ε, and the sunlight is AM1.5G. The sphere is far smaller than the wavelength, and a value for a range is a mean over photon energy.", "r²SCAN misplaces the f levels of La, so the transitions from or to them are unreliable.", "The lowest plasmon is taken as the first energy at which ε₁ rises through zero with an ε₂ under 2, or under 5 if that zero is sharp. The strongest peak of energy loss can lie far higher. Over 8 eV ε₁ often grazes zero, so the plasmon can be many eV wide, and another zero could have counted. Its energy hasn't been tested against measurement."], "structure": {"cell": {"a": 6.527, "b": 10.015, "c": 5.554}, "sites": [["La", "4c", 0, 0.2404, 0.25], ["Ni", "4c", 0, 0.6453, 0.25], ["Zn", "4c", 0, 0.8886, 0.25], ["Zn", "8e", 0.2861, 0, 0]], "relaxed_in": "r²SCAN", "starting_structure": "a calculated one from the Alexandria database"}, "values": {"unscreened_plasma_energy_of_free_electrons_eV": 4.32, "least_unscreened_plasma_energy_over_polarisations_eV": 3.59, "polarisation_of_plasmon_and_onset": "along c", "lowest_plasmon_eV": 12.78, "interband_onset_eV": null, "reflectance_percent": {"450 nm": 60, "550 nm": 57, "633 nm": 59, "650 nm": 60}, "permittivity_at_633_nm": {"ε1": -6.4, "ε2": 18}, "interband_ε2": {"0.5 eV": 90, "0.75 eV": 62, "1 eV": 44, "1.25 eV": 31, "1.5 eV": 24, "2 eV": 18, "3 eV": 10, "5 eV": 5.0}, "plasmonic_quality_−ε1/ε2_at_633_nm": 0.35, "colour_CIELAB": {"L*": 81, "a*": 2, "b*": -1, "C*": 2}, "sunlight_absorbed_by_an_opaque_piece_percent": 34, "daylight_through_a_10_nm_film_percent": 24, "width_of_hyperbolic_range_eV": 0.0, "absorption_of_a_small_sphere_in_water_um2_per_um3": {"400 to 700 nm": 18, "700 to 1350 nm": 4.9}, "mean_interband_ε2_from_800_to_2500_nm": 47}, "ground_state": {"method": "r²SCAN", "program": "dft", "energy_above_hull_meV_per_atom": 50, "magnetic_order": "none"}, "notes_on_the_results": {"notes": ["The free electrons' plasma energy is 4.32 eV (4.6 along a, 3.6 along b and 4.7 along c). The plasmon is given for light polarised along c, where the crystal conducts best. With the transitions between bands, the lowest plasmon lies at 12.78 eV, where that polarisation's ε₁ rises through zero and ε₂, with the free electrons' part, is 0.66.", "For light polarised along c, the ε₂ of the transitions between bands is already over 1 at 0.3 eV, the lowest energy that is looked at, so no onset is given. A clear window, in which it stays under 1 just above the plasmon, is looked for only where the plasmon lies under 5 eV.", "At 633 nm, by axis, ε is −0.57 + 13i along a, −11 + 15i along b and −8.1 + 27i along c. Depending on the polarisation, it reflects 48% along a, 66% along b and 64% along c, a contrast of 19 points by the unrounded values.", "The absorption of a small sphere of it in water has no strong, clear peak between 0.5 and 5 eV, but rises to 101 μm² per μm³ by 5 eV. The sphere's plasmon needs ε₁ near −3.5 and a small ε₂.", "From 3.52 eV to 3.89 eV, ε₁ is negative for one polarisation and positive for another. But to count as hyperbolic it has to be larger in size than ε₂ in both, and no such range is 0.05 eV wide. Within that stretch it comes nearest at 3.64 eV, where ε is 1.2 + 7.6i along a, −2.7 + 6.0i along b and −5.2 + 9.5i along c."]}, "run_times": {"this_property": ["r²SCAN single point with independent-particle optics (10 atoms, 360 k-points, 180-point k-mesh for the optics, 155 bands, k·p interpolation between the k-points): 2.5 min on 4 vCPUs (AMD EPYC)."]}}